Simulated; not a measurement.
{"formula": "Ag3ZnCl6", "space_group": "Cmc2_1", "property": "magnetic ground state among collinear orders", "method": {"name": "r²SCAN", "program": "dft", "known_error": "On insulators without a U in our tests, it told rightly whether a magnet has a net moment or is an antiferromagnet in 124 of 135, missed measured ordered moments by 0.4 μB on average, and gave an order to 9 of 22 that really have none. Its competing phases and elements may have used any of our builds. Put on one zero, their energies agreed within 0.13 meV per atom in nine of ten, but about one magnetic run in fifty ended in another state."}, "notes": ["The moments are spins alone, and a site's is that within a sphere whose radius is about 0.4 of its atom's shortest bond.", "A label such as Ag1 counts that element's sites, in the structure's order."], "caution": "Some of these results are doubtful; see the notes after them.", "values": {"magnetic_order": "antiferromagnetic", "kind_of_order_is_decided_in_this_method": true, "net_moment_μB_per_formula_unit": 0.0, "site_moments_μB": {"Ag1": [0.3, -0.3], "Ag2": [0.07, -0.07], "Cl3": [0.07, -0.07], "Cl4": [0.14, -0.14]}, "list_of_orders": [{"order": "the ground state's order (spins opposed in none of the Ag1–Ag1 pairs at 4.64 Å and half at 7.14 Å)", "energy_meV_per_magnetic_atom": -3.5}, {"order": "parallel spins", "energy_meV_per_magnetic_atom": 0}, {"order": "spins opposed in none of the Ag1–Ag1 pairs at 4.64 Å and all at 7.14 Å", "energy_meV_per_magnetic_atom": 0.2}, {"order": "spins opposed in all of the Ag1–Ag1 pairs at 4.64 Å and half at 7.14 Å", "energy_meV_per_magnetic_atom": 0.7}]}, "structure": {"cell": {"a": 10.545, "b": 14.039, "c": 6.344}, "sites": [["Ag", "4a", 0, 0.1207, 0], ["Ag", "8b", 0.1903, 0.4189, 0.0649], ["Zn", "4a", 0, 0.294, 0.6162], ["Cl", "4a", 0, 0.3109, 0.2674], ["Cl", "4a", 0, 0.4385, 0.7841], ["Cl", "8b", 0.1615, 0.2101, 0.7741], ["Cl", "8b", 0.1645, 0.0531, 0.2329]], "relaxed_in": "r²SCAN", "starting_structure": "a calculated one from the Alexandria database"}, "ground_state": {"method": "r²SCAN", "program": "dft", "energy_above_hull_meV_per_atom": 40}, "notes_on_the_results": {"notes": ["By their coarse meshes of k-points, the list's energies can be several meV off.", "Spins are parallel out to 6.34 Å, and opposed in half of the Ag1–Ag1 pairs at 7.14 Å and in half at 8.78 Å. The spins form (110) layers 2.0 to 6.4 Å apart, two up and two down.", "This is the lowest state found from eight collinear starts. The list's distances and energies, per magnetic atom, are from rougher runs with fewer k-points, on the structure relaxed from parallel spins. With the full k-points, and relaxed only where that promised a gain, this state lies 3.0 meV per magnetic atom below parallel spins. Relaxing this order promised next to no gain, so its structure is the one to which the parallel start relaxed. The list leaves out further states, from +2.4 up. The atoms that count as magnetic here are 1/3 of the Ag.", "In r²SCAN, a gap as narrow as this crystal's is often half the real one, or less."]}}